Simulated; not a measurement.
{"material": "amorphous SiO₂/largely crystalline HfO₂ with an oxide layer of Po, at 10.9×10¹⁴ cations/cm²", "family": "thinner and thicker dipole layers between amorphous silica and largely crystalline hafnia", "design": {"dopant": "Po", "codopant": null, "share": 50, "cations": 12}, "added_cations_1e14_per_cm2": {"Po": 10.88}, "method": "Learned potentials made this structure. NEP89 quenched the two films, and PET-MAD relaxed them, and then, with every mass set to 25 u, melted the middle of the stack at 5000 K, held it at 3200 K for 4.5 ps, cooled it to 1400 K in 9 ps and then to 100 K, and relaxed it. r²SCAN at 500 eV (PAW, Γ point, dipole correction) then relaxed it for up to 12 steps, towards 0.12 eV/Å. Atoms tagged 0 stayed where the potentials put them, and those tagged 2 moved as one body. The undoped stacks' and crystalline oxides' values were calculated beforehand in the DFT code, with the same PAW files. A threshold shift is the vacuum step of a blank, which is the same stack with a layer of HfO₂, less this stack's. The blank's layer has as many cations as this one. What HSE06 adds to the blank is taken from a blank with eight. No cell was tested for whether bonds still join the silica to the hafnia.", "check_against_measurements": "At this dose the method failed its check. With La, Al and Y, mean shifts from the blank were 0.37 V off, where predicting no shift gives 0.29, though the three came out in the measured order. From the stack with no layer, which wasn't the check's zero, they were 0.20 V off. The measured values were interpolated or scaled from other doses, and the other elements and quantities are unchecked at this one. No measured shift was compared for Po.", "limits": "There is no silicon channel, gate metal or fixed charge, and the layer was put at the interface by hand. The potentials have no explicit long-range electrostatics. PET-MAD's energies favour large dipoles more than r²SCAN's do, so it probably exaggerates differences between layers. The slab's free faces can set its gap. The melt's height is fixed by an assumed volume for each oxide, which the added thickness mostly repeats.", "note": "This is one small glass. Its step scatters from glass to glass by 0.6 to 1.2 V, depending on the layer, so only the mean of many is a prediction. A state's shares are as the DFT code divides it among the atoms, and another division would give other shares.", "zero_of_the_shifts": "The blank only adds HfO₂ to HfO₂, which should shift nothing, yet its vacuum step lies 0.41 ± 0.05 V from that of the stack with no layer, for an unknown cause. So the zero of these shifts is unsure by about that much, and those from the blank were mostly more negative than the measured ones.", "threshold_shift_of_all_cells_V": {"mean": -0.994, "standard_error": 0.062, "cells": 125, "mean_from_the_stack_with_no_layer": -0.578}, "r2SCAN": {"vacuum_step_hafnia_less_silica_eV": 0.211, "slab_gap_eV": 2.22, "highest_filled_state_shares": {"Si": 0.0, "O": 0.95, "Hf": 0.03, "Po": 0.01}, "lowest_empty_state_shares": {"Si": 0.02, "O": 0.48, "Hf": 0.01, "Po": 0.49}, "threshold_shift_V": -1.869, "largest_force_left_eV_per_angstrom": 0.107, "dopants": {"Po": {"effective_coordination_number": 4.18, "oxygen_bond_angstrom": 2.125, "share_of_its_oxygens_on_Si": 0.29, "share_of_its_oxygens_on_Hf": 0.62}}, "Si_O_Si_bridges": 41, "oxygens_on_one_Si": 14, "O_O_bonds": 0}, "structure_from_the_learned_potentials": {"cell_angstrom": [10.5, 10.5, 31.0], "elements": "Si O Si Si Si O O O O Si O O Si O O O O O Si O O Si O O Si Si O Si O Si O O O O Si O O Si O Si O O O Si Si O Si Si Si O Si O O O Si O O O O O O O O Si O O O O O Si O O Hf O Hf O O O O O O Hf O O O Hf Hf O Hf O O Hf Hf Hf O O Hf O Hf O O Hf Hf Hf O Hf O O O Hf O O Hf Hf Hf O O O O O O Hf O O Hf O O O O O O O O O O Hf O O Hf Hf O O O O O Po O Po O Po Po Po O O O O O Po O O O O O O Po O O O O Po O O Po Po O Po Po O O O", "tags": "000010011100010000011100110110011101101110000110110000111001101111001000221212122212212122222111211121122122221122122121122111222221111112111111111111111111111111111111111111111111", "positions_angstrom": [[8.664, 9.329, 6.185], [10.185, 8.838, 6.124], [7.684, 6.596, 6.038], [7.259, 2.282, 8.464], [8.863, 8.409, 11.139], [2.057, 10.131, 6.106], [5.978, 1.662, 7.67], [2.711, 1.533, 10.429], [4.607, 6.918, 12.37], [2.807, 2.358, 9.026], [9.453, 3.037, 5.191], [3.985, 9.291, 7.581], [4.941, 5.082, 6.211], [10.308, 0.18, 9.504], [10.035, 4.465, 7.44], [1.264, 8.725, 8.169], [8.048, 9.364, 7.705], [1.68, 3.224, 8.237], [7.469, 8.053, 8.504], [1.084, 7.964, 16.989], [3.755, 7.368, 9.699], [3.234, 10.487, 10.747], [6.226, 5.941, 5.695], [8.746, 0.332, 5.574], [5.245, 4.377, 9.135], [3.977, 6.39, 10.975], [8.416, 2.32, 7.348], [9.12, 0.759, 10.495], [4.128, 3.232, 9.249], [5.539, 1.998, 6.124], [4.389, 0.881, 5.854], [2.038, 3.486, 11.982], [2.482, 5.921, 11.312], [7.882, 1.415, 9.672], [3.386, 0.126, 6.895], [3.248, 6.083, 17.511], [0.597, 4.783, 9.928], [2.026, 5.938, 6.058], [10.288, 8.188, 10.369], [5.057, 6.034, 13.718], [6.731, 3.707, 9.071], [6.88, 1.986, 5.201], [7.811, 8.13, 5.436], [4.512, 8.522, 8.882], [0.859, 4.606, 8.354], [9.652, 1.828, 11.59], [9.426, 2.025, 13.213], [1.22, 8.806, 6.548], [0.785, 9.144, 15.869], [5.064, 5.268, 10.464], [9.922, 4.499, 5.811], [8.8, 5.603, 5.416], [1.813, 5.718, 7.659], [5.887, 7.891, 8.363], [1.313, 4.817, 11.416], [8.612, 0.779, 13.835], [8.179, 6.963, 16.542], [4.932, 5.23, 7.814], [3.539, 5.602, 5.593], [1.967, 9.522, 10.546], [0.368, 2.192, 13.909], [0.9, 5.006, 5.295], [4.502, 9.794, 9.977], [0.698, 9.289, 9.595], [7.774, 7.87, 10.061], [0.12, 5.238, 12.396], [4.967, 3.49, 5.9], [1.839, 7.519, 5.805], [3.451, 3.845, 19.779], [8.409, 1.913, 5.777], [7.998, 6.759, 7.652], [3.024, 1.074, 8.139], [6.285, 5.349, 24.283], [7.397, 3.599, 23.993], [9.738, 7.003, 18.207], [10.118, 0.097, 23.795], [8.603, 3.337, 20.124], [7.727, 1.85, 25.807], [8.454, 7.056, 19.87], [4.918, 1.847, 25.759], [10.117, 3.592, 23.791], [3.621, 0.096, 25.382], [8.676, 9.017, 21.983], [2.148, 0.096, 23.99], [7.398, 0.102, 23.993], [4.681, 3.639, 21.668], [1.033, 1.846, 24.272], [6.007, 0.349, 20.146], [1.035, 8.847, 24.275], [2.476, 8.848, 25.805], [2.476, 1.849, 25.798], [8.873, 3.597, 25.38], [1.035, 5.345, 24.273], [9.989, 0.124, 21.681], [0.79, 8.965, 22.057], [3.484, 0.3, 19.64], [6.286, 8.851, 24.281], [8.591, 0.375, 20.116], [7.487, 5.162, 20.202], [0.849, 5.231, 22.156], [4.869, 0.1, 23.799], [4.79, 7.061, 21.589], [1.99, 5.315, 20.517], [8.872, 0.099, 25.382], [7.729, 5.348, 25.809], [7.338, 1.876, 20.75], [10.17, 1.848, 25.751], [4.919, 5.348, 25.758], [2.147, 7.097, 23.991], [6.282, 1.85, 24.282], [8.569, 5.192, 18.372], [0.02, 5.569, 16.767], [3.621, 7.096, 25.383], [3.619, 3.597, 25.382], [4.7, 0.082, 21.642], [10.116, 7.096, 23.791], [4.919, 8.846, 25.754], [0.527, 0.125, 16.515], [2.476, 5.346, 25.804], [7.241, 0.051, 17.625], [3.53, 5.302, 21.913], [8.875, 7.097, 25.383], [7.729, 8.853, 25.808], [0.881, 3.593, 20.164], [9.966, 3.541, 21.674], [6.13, 3.538, 20.296], [4.868, 7.097, 23.798], [10.171, 5.345, 25.748], [4.868, 3.597, 23.799], [2.148, 3.598, 23.986], [10.171, 8.842, 25.751], [9.165, 5.844, 14.402], [5.804, 8.803, 22.163], [2.215, 2.204, 18.065], [9.972, 8.691, 15.031], [8.275, 7.786, 14.701], [0.653, 0.39, 19.884], [7.397, 7.1, 23.998], [2.022, 1.87, 20.156], [5.261, 0.124, 18.255], [5.977, 1.845, 22.243], [5.586, 1.064, 13.716], [3.121, 1.564, 14.483], [8.767, 1.825, 22.163], [2.256, 4.128, 15.649], [2.102, 6.166, 15.771], [0.681, 6.634, 19.597], [3.888, 3.534, 17.741], [8.703, 7.615, 12.526], [3.991, 10.078, 14.356], [9.286, 0.399, 18.21], [3.802, 2.628, 12.79], [3.246, 6.921, 20.118], [3.478, 8.942, 21.417], [9.543, 8.969, 18.275], [2.105, 9.235, 14.917], [6.668, 6.258, 13.899], [1.093, 2.218, 15.874], [8.737, 5.242, 21.773], [9.723, 2.784, 16.548], [5.78, 6.527, 19.698], [6.968, 9.298, 14.781], [3.524, 1.911, 21.603], [8.484, 3.349, 13.453], [7.0, 0.771, 15.174], [3.561, 0.256, 12.292], [4.944, 0.037, 16.182], [0.833, 1.814, 22.079], [4.697, 4.44, 13.472], [2.52, 8.818, 19.589], [4.274, 8.75, 18.393], [6.074, 5.448, 22.066], [8.686, 4.698, 16.385], [5.313, 6.776, 17.665], [8.569, 9.98, 11.319], [9.726, 7.363, 21.602], [8.556, 5.253, 12.604], [5.218, 2.078, 18.027], [5.776, 4.811, 17.525], [4.242, 6.599, 15.017]]}, "structure_after_r2SCAN": {"cell_angstrom": [10.5, 10.5, 31.0], "elements": "Si O Si Si Si O O O O Si O O Si O O O O O Si O O Si O O Si Si O Si O Si O O O O Si O O Si O Si O O O Si Si O Si Si Si O Si O O O Si O O O O O O O O Si O O O O O Si O O Hf O Hf O O O O O O Hf O O O Hf Hf O Hf O O Hf Hf Hf O O Hf O Hf O O Hf Hf Hf O Hf O O O Hf O O Hf Hf Hf O O O O O O Hf O O Hf O O O O O O O O O O Hf O O Hf Hf O O O O O Po O Po O Po Po Po O O O O O Po O O O O O O Po O O O O Po O O Po Po O Po Po O O O", "tags": "000010011100010000011100110110011101101110000110110000111001101111001000221212122212212122222111211121122122221122122121122111222221111112111111111111111111111111111111111111111111", "positions_angstrom": [[8.664, 9.329, 6.185], [10.185, 8.838, 6.124], [7.684, 6.596, 6.038], [7.259, 2.282, 8.464], [8.862, 8.483, 11.126], [2.057, 10.131, 6.106], [5.978, 1.662, 7.67], [2.69, 1.546, 10.428], [4.62, 7.004, 12.313], [2.799, 2.356, 9.026], [9.453, 3.037, 5.191], [3.985, 9.291, 7.581], [4.941, 5.082, 6.211], [10.338, 0.229, 9.519], [10.035, 4.465, 7.44], [1.264, 8.725, 8.169], [8.048, 9.364, 7.705], [1.68, 3.224, 8.237], [7.469, 8.053, 8.504], [1.019, 8.297, 16.943], [3.739, 7.363, 9.662], [3.251, 10.511, 10.752], [6.226, 5.941, 5.695], [8.746, 0.332, 5.574], [5.232, 4.377, 9.137], [3.957, 6.423, 10.964], [8.416, 2.32, 7.348], [9.145, 0.822, 10.505], [4.128, 3.221, 9.24], [5.539, 1.998, 6.124], [4.389, 0.881, 5.854], [2.084, 3.577, 11.985], [2.453, 6.001, 11.32], [7.89, 1.437, 9.673], [3.386, 0.126, 6.895], [3.133, 6.464, 17.497], [0.604, 4.799, 9.924], [2.026, 5.938, 6.058], [10.284, 8.24, 10.368], [5.01, 6.182, 13.722], [6.72, 3.708, 9.068], [6.88, 1.986, 5.201], [7.811, 8.13, 5.436], [4.512, 8.522, 8.882], [0.859, 4.606, 8.354], [9.639, 1.91, 11.59], [9.379, 2.179, 13.21], [1.22, 8.806, 6.548], [0.69, 9.46, 15.821], [5.017, 5.258, 10.471], [9.922, 4.499, 5.811], [8.8, 5.603, 5.416], [1.813, 5.718, 7.659], [5.887, 7.891, 8.363], [1.302, 4.873, 11.421], [8.576, 0.941, 13.862], [8.132, 7.257, 16.51], [4.932, 5.23, 7.814], [3.539, 5.602, 5.593], [1.986, 9.538, 10.545], [0.282, 2.466, 13.917], [0.9, 5.006, 5.295], [4.507, 9.798, 9.967], [0.713, 9.322, 9.596], [7.783, 7.897, 10.06], [0.085, 5.302, 12.369], [4.967, 3.49, 5.9], [1.839, 7.519, 5.805], [3.412, 4.235, 19.708], [8.409, 1.913, 5.777], [7.998, 6.759, 7.652], [3.024, 1.074, 8.139], [6.29, 5.762, 24.254], [7.402, 4.012, 23.964], [9.672, 7.356, 18.232], [10.123, 0.509, 23.766], [8.582, 3.736, 20.118], [7.732, 2.263, 25.778], [8.407, 7.43, 19.859], [4.924, 2.259, 25.73], [10.122, 4.005, 23.762], [3.626, 0.509, 25.353], [8.662, 9.426, 21.978], [2.154, 0.508, 23.961], [7.404, 0.514, 23.964], [4.652, 4.025, 21.648], [1.038, 2.259, 24.243], [5.953, 0.776, 20.104], [1.04, 9.259, 24.246], [2.482, 9.26, 25.776], [2.481, 2.262, 25.769], [8.878, 4.009, 25.351], [1.04, 5.758, 24.244], [9.944, 0.502, 21.67], [0.778, 9.366, 21.966], [3.406, 0.698, 19.548], [6.291, 9.263, 24.252], [8.536, 0.765, 20.089], [7.453, 5.56, 20.246], [0.823, 5.654, 22.114], [4.874, 0.512, 23.77], [4.754, 7.482, 21.591], [1.968, 5.715, 20.492], [8.877, 0.511, 25.353], [7.734, 5.76, 25.78], [7.322, 2.283, 20.736], [10.176, 2.26, 25.722], [4.924, 5.761, 25.729], [2.152, 7.509, 23.962], [6.288, 2.262, 24.253], [8.513, 5.521, 18.376], [-0.008, 5.89, 16.795], [3.626, 7.508, 25.354], [3.624, 4.009, 25.353], [4.69, 0.49, 21.643], [10.121, 7.508, 23.762], [4.924, 9.259, 25.726], [0.375, 0.434, 16.438], [2.481, 5.759, 25.775], [7.205, 0.432, 17.558], [3.509, 5.68, 21.884], [8.88, 7.51, 25.354], [7.734, 9.266, 25.78], [0.85, 4.0, 20.129], [9.944, 3.942, 21.661], [6.09, 3.932, 20.258], [4.873, 7.51, 23.769], [10.176, 5.757, 25.719], [4.873, 4.009, 23.77], [2.153, 4.011, 23.958], [10.176, 9.254, 25.722], [9.169, 6.02, 14.414], [5.784, 9.209, 22.112], [2.088, 2.605, 17.985], [9.907, 8.938, 14.964], [8.218, 7.99, 14.668], [0.592, 0.782, 19.808], [7.402, 7.513, 23.969], [1.968, 2.266, 20.116], [5.193, 0.495, 18.252], [5.947, 2.247, 22.21], [5.557, 1.307, 13.708], [3.078, 1.809, 14.394], [8.737, 2.229, 22.153], [2.144, 4.46, 15.651], [1.986, 6.496, 15.789], [0.64, 7.023, 19.567], [3.841, 3.922, 17.69], [8.688, 7.73, 12.524], [3.948, 10.312, 14.378], [9.272, 0.746, 18.228], [3.872, 2.772, 12.756], [3.197, 7.344, 20.127], [3.443, 9.385, 21.402], [9.506, 9.324, 18.29], [2.035, 9.565, 14.889], [6.618, 6.411, 13.933], [1.065, 2.537, 15.89], [8.718, 5.634, 21.789], [9.712, 3.11, 16.548], [5.734, 6.936, 19.654], [6.88, 9.495, 14.785], [3.492, 2.314, 21.543], [8.367, 3.477, 13.367], [6.955, 0.958, 15.182], [3.639, 0.292, 12.266], [4.858, 0.319, 16.176], [0.816, 2.208, 22.014], [4.66, 4.568, 13.496], [2.45, 9.218, 19.625], [4.214, 9.104, 18.392], [6.063, 5.88, 22.01], [8.66, 4.999, 16.438], [5.226, 7.166, 17.694], [8.574, 10.048, 11.311], [9.699, 7.751, 21.613], [8.554, 5.396, 12.644], [5.14, 2.433, 17.901], [5.654, 5.198, 17.511], [4.122, 6.798, 14.934]]}, "run_times": ["melt and quench of 2 cells with the learned potential PET-MAD, 64 runs (180 atoms): 2,282 to 5,614 s each on 4 vCPUs (AMD EPYC, Intel Xeon).", "r²SCAN relaxation, 125 runs (180 atoms): 620 to 2,383 s each on 16 vCPUs (AMD EPYC, Intel Xeon).", "HSE06 single point, 4 runs (180 atoms): 995 to 1,113 s each on 16 vCPUs (AMD EPYC)."]}